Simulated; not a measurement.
{"formula": "La4Si2O7Se3", "space_group": "I4_1/amd", "property": "point defect", "of": {"defect": "N on O's site", "site": ["O", "8e", 0, 0.25, 0.1376]}, "method": {"name": "r²SCAN supercell at one k-point, searched from several starting structures in PBEsol, relaxed in VASP, given its energies by single points in our DFT code, corrected for its size, and set against HSE06's band edges", "program": "VASP 6.6.1 for the supercells' structures, with our DFT code for their energies, our DFT code for the band edges and the permittivity, and pydefect 0.10.1 for the correction", "known_error": "Twenty-four acceptors' levels were 0.26 eV from measured ones on average, and mostly too deep, and localised holes were up to 0.8 eV too deep; formation energies were 0.5 eV off for Schottky and Frenkel pairs, nearly all in halides, and a like calculation of neutral oxygen vacancies was 0.8 eV off. All those tests but the oxygen vacancies' had VASP's energies for the supercells, and not our DFT code's. The cells weren't relaxed again in our DFT code, which would usually change the energies only slightly."}, "notes": ["The remaining notes are on the crystal's structure and ground state.", "The gap in r²SCAN is typically 20 to 30% too narrow, by our tests."], "caution": "Some of these results are doubtful; see the notes after them.", "values": {"host_band_gap_eV": 3.33, "stable_charges": [1, 0, -1], "transition_levels": [{"charges": "+1/0", "above_valence_band_eV": null, "below_conduction_band_eV": null}, {"charges": "0/-1", "above_valence_band_eV": null, "below_conduction_band_eV": null}], "formation_energy_with_fermi_level_at_valence_band_top_eV": {"+1": null, "0": null, "-1": 2.05}, "formation_energy_with_fermi_level_in_mid_gap_eV": 0.38, "growth_for_these_energies": {"favours_the_defect": "most", "chemical_potentials_from_elements_at_0_K_eV": {"N": -1.03, "O": -3.81}, "in_equilibrium_with": ["N₂ gas at 1000 K and 1 bar", "solid La₂Se₃ (structure by analogy)", "solid La₂SiO₄Se from the Materials Project", "solid Si₂ON₂ from the Materials Project"]}, "unpaired_electrons": {"+1": null, "0": 1, "-1": 0}}, "structure": {"origin_choice": 2, "cell": {"a": 12.307, "c": 14.75}, "sites": [["La", "16g", 0.1719, 0.4219, 0.875], ["La", "16h", 0, 0.0094, 0.3343], ["Si", "16h", 0, 0.1266, 0.0944], ["O", "8e", 0, 0.25, 0.1376], ["O", "16h", 0, 0.0274, 0.1698], ["O", "32i", 0.1155, 0.1098, 0.0421], ["Se", "4a", 0, 0.75, 0.125], ["Se", "4b", 0, 0.25, 0.375], ["Se", "16f", 0.3529, 0, 0]], "relaxed_in": "r²SCAN", "starting_structure": "a calculated one from the Materials Project"}, "ground_state": {"method": "r²SCAN", "program": "our DFT code", "energy_above_hull_meV_per_atom": 0, "magnetic_order": "none"}, "notes_on_the_results": {"notes": ["Charges from +1 to −1 were calculated, in a supercell of 64 atoms whose images lie 11.4 Å apart. There, at one mean-value k-point, away from Γ, VASP relaxed 13 defect structures with PBEsol, and then, with r²SCAN, the best at each charge that the defect held. A relaxation stops, often at its first step in the second functional, once it is predicted to gain under 4 meV more in the first or 8 meV in the second, and that gain is counted. One that runs out of steps may have up to 50 meV left. The size correction (after Kumagai and Oba) uses a static permittivity of 17.6 to 18.1 by axis. Of three sites it is on the one that is lowest at a charge of −1, by 0.22 and 0.34 eV in PBEsol. Its other charges were started only there, and on another site its levels may differ.", "Aligned by the mean electrostatic potential, HSE06's valence-band top lies 0.29 eV below r²SCAN's, and its conduction-band bottom 0.32 eV above r²SCAN's, whose gap is 2.73 eV with the supercell's settings. Unless it is said below, a deep level stays put while those edges move, so its depth changes by that edge's shift.", "The formation energies and levels are from single points in our DFT code with r²SCAN, at the same k-point, on the structures that VASP relaxed: the perfect cell's and the defect's at charges of +1 and −1, and also as the trapped hole distorts it. The elements' energies are our DFT code's too, as the chemical potentials are. The structures, the spins, the orbitals that decide which states count and the relaxation that follows a capture are VASP's. So are r²SCAN's own gap and band edges above, and the energy by which the perfect crystal traps a carrier, which therefore compares only roughly with the energies here.", "At a charge of −1, it has 2 Si at 1.66 Å, where O had 2 Si at 1.65 Å, and lies 0.3 Å off the site. At a charge of +1, it has 2 Si at 1.77 Å and 1 Se at 1.94 Å, where O had 2 Si at 1.65 Å, and lies 0.4 Å off the site, and one Se atom has moved 1.2 Å towards the defect's site. At a charge of 0 the defect has the localised hole. 72% of its orbital is on one Se. The Se's 4 bonds to La, of 3.00 Å, lengthen by 0.08 Å.", "The following capture's numbers are only for information, and aren't settled, since the energy of one of its two charges isn't. At a charge of 0 the defect can capture an electron from the conduction-band bottom, which frees 2.69 eV. The atoms then move, by 2.7 amu^½ Å in mass-weighted distance, and give 0.68 eV to phonons, so the emission peaks at 2.01 eV. Of that relaxation, 0.26 eV is the correction for the cell's size, mostly for the ions' polarisation beyond it. The motion and its forces are only those within the cell. By the forces that set off that motion, the phonons' mean energy is 47 meV, and so the Huang–Rhys factor is 14. That makes the band 0.42 eV wide at half its height in the cold, and 0.50 eV at 300 K. The two states' parabolas cross 1.5 eV up, which is the classical barrier to capture without light. Any error in HSE06's gap passes into these energies.", "Much of the conduction-band bottom lies on La, whose 4f levels r²SCAN misplaces, so the defect's levels are less sure than usual.", "A hole traps itself beside it by 0.65 eV, and in the perfect crystal by 0.52 eV, both by VASP, so the defect hardly binds it, and the energy and levels at a charge of 0 aren't counted.", "These numbers aren't settled, and are only for information. With the Fermi level at the valence-band top, the formation energy came out at 1.41 eV at a charge of 0. A localised carrier's energy is from an orbital of the distorted cell without it, and moves with its band edge from r²SCAN to HSE06.", "N₂ and O₂ are taken as no richer than at 1000 K and 1 bar, and all else is at 0 K. With the Fermi level less than 1.28 eV below the conduction-band bottom its energy is below zero, so it would form until it had pushed the Fermi level back.", "Only the nearest neighbours are listed, so longer bonds may be left out. HSE06 often makes so wide a gap too narrow, by a few tenths of an eV or, in the widest, by over 2 eV, so levels may lie further from one edge or both than is given, and one just inside the true gap may be missed. The edges' error also passes into the formation energies of charged states, and of those with a shallow or localised carrier.", "With two or more holes, this defect may have a lower structure than the search found, since the atoms around it can then bond or move in more ways than were tried. So the values that this is likeliest to change aren't given, and the others are for the structures that were found."]}, "run_times": {"this_property": ["Our DFT code, r²SCAN single point (64 atoms, 2×2×2 k-mesh): 23 s on 4 vCPUs (AMD EPYC).", "Our DFT code, HSE06 single point with band energies (64 atoms, 2×2×2 k-mesh, bands at 1 k-point): 14 min on 32 vCPUs (AMD EPYC).", "Our DFT code, r²SCAN single point with band energies (64 atoms, 16 k-points, bands at 4 k-points): 23 s on 16 vCPUs (AMD EPYC).", "Our DFT code, r²SCAN DFPT Γ-point phonons, permittivity and Born charges with their ground state (64 atoms, 16 k-points, further k-points of its own for the field's response): 5.2 min on 16 vCPUs (AMD EPYC).", "pydefect, finite-size charge corrections, 24 runs: 2 to 4 s each on 4 vCPUs (AMD EPYC), summing to 63 s.", "Our DFT code, r²SCAN single point, 4 runs (64 atoms, 1 k-point): from 19 s to 39 s (both of those: charged cell) on 4 vCPUs (Intel Xeon), summing to 1.9 min.", "Our DFT code, r²SCAN single point with band energies (64 atoms, 16 k-points, bands at 11 k-points): 1.9 min on 4 vCPUs (Intel Xeon).", "Its runs, timed or not, include those on the perfect crystal, and any on an element, but not those behind its hull of competing phases."]}}